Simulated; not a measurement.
{"material": "amorphous SiO₂/largely crystalline HfO₂ with an oxide layer of 75% Yb and 25% Ti", "family": "dipole layers between amorphous silica and largely crystalline hafnia", "design": {"dopant": "Ti", "codopant": "Yb", "share": 75}, "added_cations_1e14_per_cm2": {"Ti": 1.81, "Yb": 5.44}, "method": "Learned potentials made this structure. NEP89 quenched the two films, and PET-MAD relaxed them, and then, with every mass set to 25 u, melted the middle of the stack at 5000 K, held it at 3200 K for 4.5 ps, cooled it to 1400 K in 9 ps and then to 100 K, and relaxed it. r²SCAN in VASP at 420 eV (PAW, Γ point, dipole correction) then relaxed it for up to 12 steps, towards 0.12 eV/Å. Atoms tagged 0 stayed where the potentials put them, and those tagged 2 moved as one body. A threshold shift is the vacuum step of a blank, which is the same stack with a layer of HfO₂, less this stack's. The learned potential is poor for open 4f shells, so it melted Lu in place of Yb, and only the DFT relaxation tells the two apart. There Yb is trivalent, with its 4f electrons held in the core, so their levels are left out of the gap. Our DFT code has no PAW file of Eu, Gd or Yb with 4f in the core, so VASP calculated these cells. The undoped ones are our DFT code's.", "check_against_measurements": "This method missed its check: for six elements, differences between mean shifts were 0.32 V off, where 0.25 was allowed and predicting no change gives 0.44. That supports a large change's direction, and not its size. The other quantities are unchecked. Measured with Ti alone, in other stacks: about +0.25 V for 1 nm of its oxide (Maeng et al., Applied Physics Letters 96, 082905, 2010). No measured shift was compared for Yb.", "limits": "There is no silicon channel, gate metal or fixed charge, and the layer was put at the interface by hand. The potentials have no explicit long-range electrostatics. PET-MAD's energies favour large dipoles more than r²SCAN's do, so it probably exaggerates differences between layers. The slab's free faces can set its gap. The melt's height is fixed by an assumed volume for each oxide, which the added thickness mostly repeats.", "note": "This is one small glass. Its step scatters from glass to glass by 0.6 to 1.2 V, depending on the layer, so only the mean of many is a prediction. A state's shares are of its weight inside VASP's PAW spheres, and another division would give other shares.", "zero_of_the_shifts": "The blank only adds HfO₂ to HfO₂, which should shift nothing, yet its vacuum step lies 0.26 ± 0.05 V from that of the stack with no layer, for an unknown cause. So the zero of these shifts is unsure by about that much, and those from the blank were mostly more negative than the measured ones. This layer's mean shift is negative from the blank and positive from the stack with no layer, so the calculation doesn't show which way it moves a threshold.", "threshold_shift_of_all_cells_V": {"mean": -0.137, "standard_error": 0.068, "cells": 126, "mean_from_the_stack_with_no_layer": 0.123}, "r2SCAN": {"vacuum_step_hafnia_less_silica_eV": -1.235, "slab_gap_eV": 3.008, "highest_filled_state_shares": {"Si": 0.0, "O": 0.92, "Hf": 0.02, "Yb": 0.06, "Ti": 0.0}, "lowest_empty_state_shares": {"Si": 0.0, "O": 0.09, "Hf": 0.04, "Yb": 0.0, "Ti": 0.86}, "threshold_shift_V": -0.631, "largest_force_left_eV_per_angstrom": 0.095, "dopants": {"Ti": {"effective_coordination_number": 4.75, "oxygen_bond_angstrom": 1.894, "share_of_its_oxygens_on_Si": 0.2, "share_of_its_oxygens_on_Hf": 0.9}, "Yb": {"effective_coordination_number": 5.14, "oxygen_bond_angstrom": 2.204, "share_of_its_oxygens_on_Si": 0.57, "share_of_its_oxygens_on_Hf": 0.43}}, "Si_O_Si_bridges": 39, "oxygens_on_one_Si": 18, "O_O_bonds": 0}, "structure_from_the_learned_potentials": {"cell_angstrom": [10.5, 10.5, 29.0], "elements": "Si O O O O Si O Si O O O O O O O O Si O O O O Si Si O Si Si Si Si O O O O O O O O O Si O O O Si Si O O O Si O Si Si Si Si O O Si O O O O O O O Si Si O O Si Si O Si O O O O O O O Hf O O O O O O Hf Hf Hf Hf Hf Hf Hf O O Hf Hf Hf Hf Hf Hf Hf Hf Hf Hf O O O O O Hf O O O Hf O O Hf O O O O O O O O O O O O O Hf O O Hf O O O O O Hf O O O O O Yb Yb O Yb Yb Yb O Yb O O O O O O O O Ti O Ti O O", "tags": "000001100110010111111111100010001000000110111110011101001001010011111110221112121112121112222121111112212212211121221112221222122211222211122112111111111111111111111", "positions_angstrom": [[9.438, 1.567, 7.296], [3.667, 6.087, 7.456], [10.252, 8.343, 5.676], [7.912, 2.169, 7.449], [0.241, 3.894, 8.578], [9.797, 9.362, 11.793], [3.852, 3.472, 18.008], [0.986, 3.529, 7.204], [6.335, 0.138, 7.211], [6.848, 5.52, 11.455], [2.782, 1.303, 12.557], [3.45, 8.221, 8.979], [4.907, 9.695, 5.319], [1.447, 2.181, 10.452], [9.073, 8.654, 8.175], [2.043, 3.788, 12.448], [1.761, 5.436, 11.944], [3.847, 3.454, 15.181], [0.561, 5.295, 10.849], [6.457, 3.275, 14.531], [10.246, 0.296, 11.129], [6.316, 6.862, 10.694], [5.166, 2.535, 15.093], [0.179, 8.985, 13.051], [10.046, 4.893, 9.649], [6.342, 1.71, 7.566], [2.511, 9.424, 8.389], [1.383, 8.343, 5.879], [8.216, 9.493, 12.135], [2.467, 2.821, 7.326], [5.47, 8.047, 7.259], [5.261, 2.635, 6.75], [4.701, 1.314, 14.15], [9.355, 0.16, 6.516], [1.267, 4.969, 6.53], [10.402, 2.577, 6.44], [9.43, 6.233, 8.916], [3.481, 10.419, 5.731], [10.253, 1.352, 8.69], [1.781, 10.279, 9.524], [5.339, 6.491, 9.453], [2.72, 5.62, 6.209], [10.274, 4.81, 16.296], [8.781, 4.093, 10.282], [5.832, 1.779, 9.121], [5.686, 7.794, 11.861], [2.595, 2.564, 11.49], [7.583, 8.795, 5.931], [6.082, 9.27, 6.396], [5.45, 2.083, 10.648], [4.217, 0.498, 12.862], [9.022, 7.696, 9.447], [2.229, 6.995, 5.446], [5.201, 0.733, 11.569], [9.071, 9.065, 6.587], [2.196, 9.582, 5.16], [10.271, 6.484, 16.294], [1.453, 8.596, 7.485], [3.56, 4.339, 5.543], [7.523, 7.669, 10.01], [3.37, 10.364, 7.371], [9.994, 8.244, 10.606], [4.518, 7.212, 8.268], [3.714, 2.834, 6.23], [8.625, 1.385, 16.584], [5.921, 5.407, 16.486], [7.71, 4.128, 11.496], [6.632, 5.339, 17.964], [8.942, 4.305, 15.52], [0.642, 0.871, 9.936], [4.012, 2.866, 10.778], [3.457, 1.497, 5.3], [0.271, 9.843, 21.813], [3.775, 2.069, 22.021], [7.264, 0.189, 14.535], [10.216, 4.045, 17.802], [5.534, 9.084, 20.068], [7.274, 0.596, 23.402], [9.694, 9.073, 15.977], [7.27, 9.842, 21.815], [5.498, 5.666, 19.086], [7.081, 3.71, 18.164], [1.916, 3.446, 19.858], [5.522, 7.003, 23.833], [9.225, 7.816, 17.628], [3.773, 0.595, 23.4], [8.769, 2.353, 18.492], [7.402, 9.893, 19.71], [1.795, 7.347, 18.726], [2.022, 8.434, 22.297], [9.023, 3.187, 22.317], [9.021, 4.561, 23.786], [2.024, 1.746, 23.837], [6.76, 9.05, 13.324], [5.523, 8.433, 22.297], [0.185, 10.239, 19.749], [0.167, 0.376, 16.24], [3.696, 9.851, 19.686], [3.746, 4.857, 19.586], [2.33, 2.015, 18.374], [6.817, 0.122, 16.464], [7.272, 5.853, 23.412], [3.772, 5.854, 23.411], [7.647, 9.227, 17.774], [9.022, 7.002, 23.832], [5.521, 9.808, 23.764], [6.85, 1.123, 18.612], [2.02, 4.561, 23.786], [5.524, 3.185, 22.318], [1.213, 4.407, 15.64], [7.408, 7.553, 14.264], [2.06, 8.652, 20.231], [0.272, 5.852, 23.41], [4.285, 9.448, 13.279], [3.77, 4.593, 21.832], [0.273, 0.596, 23.4], [5.171, 9.516, 16.061], [8.942, 0.798, 19.876], [3.03, 7.463, 15.301], [0.271, 4.594, 21.831], [5.522, 4.561, 23.786], [7.273, 4.595, 21.831], [10.432, 6.559, 18.904], [0.273, 2.072, 22.022], [9.025, 9.806, 23.765], [2.021, 7.002, 23.831], [2.026, 0.638, 19.857], [3.773, 7.317, 22.016], [0.271, 7.316, 22.014], [9.023, 8.432, 22.298], [0.201, 1.296, 18.202], [7.882, 6.345, 17.934], [2.024, 3.185, 22.317], [9.023, 1.745, 23.839], [7.272, 7.316, 22.014], [7.274, 2.071, 22.023], [10.5, 1.587, 14.658], [5.617, 1.843, 16.503], [0.292, 4.759, 19.739], [5.525, 1.746, 23.84], [2.023, 9.808, 23.766], [2.07, 5.953, 20.18], [9.029, 8.721, 20.059], [3.768, 9.842, 21.812], [3.793, 7.212, 12.947], [3.827, 5.451, 15.935], [2.014, 1.571, 16.468], [6.936, 5.47, 14.485], [0.674, 7.882, 14.695], [1.875, 2.7, 14.642], [6.656, 2.906, 11.303], [8.482, 2.443, 14.491], [5.213, 3.168, 20.146], [1.764, 9.695, 15.521], [3.131, 5.999, 11.366], [3.207, 8.812, 17.932], [0.426, 9.003, 18.181], [4.154, 1.007, 18.633], [1.506, 6.34, 13.271], [4.888, 5.894, 14.072], [3.414, 9.051, 16.084], [9.264, 3.464, 20.136], [5.466, 2.486, 18.525], [2.999, 5.982, 17.883], [8.37, 4.029, 12.947]]}, "structure_after_r2SCAN": {"cell_angstrom": [10.5, 10.5, 29.0], "elements": "Si O O O O Si O Si O O O O O O O O Si O O O O Si Si O Si Si Si Si O O O O O O O O O Si O O O Si Si O O O Si O Si Si Si Si O O Si O O O O O O O Si Si O O Si Si O Si O O O O O O O Hf O O O O O O Hf Hf Hf Hf Hf Hf Hf O O Hf Hf Hf Hf Hf Hf Hf Hf Hf Hf O O O O O Hf O O O Hf O O Hf O O O O O O O O O O O O O Hf O O Hf O O O O O Hf O O O O O Yb Yb O Yb Yb Yb O Yb O O O O O O O O Ti O Ti O O", "tags": "000001100110010111111111100010001000000110111110011101001001010011111110221112121112121112222121111112212212211121221112221222122211222211122112111111111111111111111", "positions_angstrom": [[9.438, 1.567, 7.296], [3.667, 6.087, 7.456], [10.252, 8.343, 5.676], [7.912, 2.169, 7.449], [0.241, 3.894, 8.578], [9.828, 9.373, 11.762], [3.785, 3.512, 17.874], [0.986, 3.529, 7.204], [6.335, 0.138, 7.211], [6.85, 5.52, 11.442], [2.757, 1.293, 12.483], [3.45, 8.221, 8.979], [4.907, 9.695, 5.319], [1.451, 2.213, 10.398], [9.073, 8.654, 8.175], [2.048, 3.79, 12.402], [1.748, 5.43, 11.903], [3.786, 3.447, 15.074], [0.518, 5.276, 10.854], [6.402, 3.27, 14.392], [10.264, 0.324, 11.129], [6.332, 6.865, 10.677], [5.115, 2.544, 14.986], [0.224, 8.985, 13.004], [10.028, 4.884, 9.634], [6.342, 1.71, 7.566], [2.511, 9.424, 8.389], [1.383, 8.343, 5.879], [8.245, 9.482, 12.108], [2.467, 2.821, 7.326], [5.47, 8.047, 7.259], [5.261, 2.635, 6.75], [4.652, 1.283, 14.097], [9.355, 0.16, 6.516], [1.267, 4.969, 6.53], [10.402, 2.577, 6.44], [9.43, 6.233, 8.916], [3.481, 10.419, 5.731], [10.253, 1.352, 8.69], [1.793, 10.291, 9.522], [5.361, 6.488, 9.435], [2.72, 5.62, 6.209], [10.213, 4.815, 16.181], [8.754, 4.073, 10.229], [5.834, 1.765, 9.112], [5.685, 7.805, 11.828], [2.599, 2.576, 11.438], [7.583, 8.795, 5.931], [6.082, 9.27, 6.396], [5.452, 2.074, 10.629], [4.181, 0.481, 12.804], [9.041, 7.699, 9.443], [2.229, 6.995, 5.446], [5.2, 0.718, 11.537], [9.071, 9.065, 6.587], [2.196, 9.582, 5.16], [10.221, 6.486, 16.175], [1.453, 8.596, 7.485], [3.56, 4.339, 5.543], [7.552, 7.673, 10.027], [3.37, 10.364, 7.371], [10.035, 8.262, 10.573], [4.518, 7.212, 8.268], [3.714, 2.834, 6.23], [8.57, 1.406, 16.496], [5.882, 5.387, 16.372], [7.703, 4.12, 11.453], [6.591, 5.36, 17.852], [8.857, 4.304, 15.453], [0.654, 0.886, 9.924], [4.022, 2.865, 10.743], [3.457, 1.497, 5.3], [0.217, 9.923, 21.653], [3.722, 2.149, 21.861], [7.231, 0.202, 14.453], [10.193, 4.072, 17.691], [5.475, 9.15, 19.933], [7.22, 0.677, 23.242], [9.659, 9.074, 15.851], [7.216, 9.922, 21.655], [5.437, 5.706, 18.952], [7.041, 3.739, 18.07], [1.866, 3.496, 19.732], [5.468, 7.084, 23.673], [9.176, 7.838, 17.491], [3.72, 0.675, 23.24], [8.72, 2.38, 18.388], [7.352, 9.926, 19.572], [1.743, 7.385, 18.594], [1.968, 8.514, 22.138], [8.969, 3.267, 22.157], [8.967, 4.641, 23.627], [1.97, 1.827, 23.677], [6.765, 9.059, 13.257], [5.469, 8.514, 22.137], [0.128, 10.28, 19.604], [0.127, 0.362, 16.158], [3.637, 9.893, 19.543], [3.688, 4.902, 19.444], [2.272, 2.057, 18.259], [6.783, 0.159, 16.376], [7.218, 5.933, 23.252], [3.718, 5.934, 23.251], [7.62, 9.26, 17.652], [8.968, 7.082, 23.673], [5.467, 9.888, 23.604], [6.784, 1.144, 18.507], [1.966, 4.641, 23.626], [5.47, 3.265, 22.158], [1.126, 4.382, 15.497], [7.354, 7.555, 14.204], [2.006, 8.699, 20.087], [0.218, 5.933, 23.25], [4.222, 9.432, 13.208], [3.716, 4.673, 21.672], [0.219, 0.677, 23.241], [5.144, 9.57, 15.969], [8.883, 0.828, 19.738], [3.002, 7.477, 15.193], [0.217, 4.675, 21.671], [5.468, 4.642, 23.626], [7.219, 4.675, 21.671], [10.386, 6.605, 18.763], [0.219, 2.152, 21.862], [8.971, 9.886, 23.606], [1.967, 7.083, 23.671], [1.97, 0.665, 19.699], [3.719, 7.397, 21.856], [0.218, 7.396, 21.854], [8.969, 8.512, 22.138], [0.14, 1.334, 18.089], [7.832, 6.38, 17.81], [1.97, 3.266, 22.157], [8.97, 1.826, 23.679], [7.218, 7.396, 21.855], [7.22, 2.151, 21.863], [10.452, 1.567, 14.576], [5.592, 1.882, 16.403], [0.243, 4.808, 19.598], [5.471, 1.826, 23.68], [1.97, 9.888, 23.606], [2.017, 6.006, 20.037], [8.988, 8.776, 19.934], [3.714, 9.922, 21.653], [3.78, 7.213, 12.875], [3.79, 5.448, 15.827], [1.965, 1.573, 16.372], [6.905, 5.452, 14.381], [0.69, 7.872, 14.634], [1.814, 2.677, 14.543], [6.646, 2.903, 11.288], [8.447, 2.432, 14.417], [5.146, 3.241, 20.014], [1.726, 9.708, 15.435], [3.102, 6.005, 11.293], [3.16, 8.838, 17.816], [0.374, 9.053, 18.033], [4.094, 1.053, 18.523], [1.505, 6.331, 13.23], [4.864, 5.887, 13.99], [3.391, 9.079, 15.976], [9.221, 3.509, 19.998], [5.407, 2.517, 18.389], [2.943, 6.02, 17.752], [8.386, 4.026, 12.892]]}, "run_times": ["melt and quench of 2 cells with the learned potential PET-MAD, 64 runs (165 atoms): 2,220 to 6,643 s each on 4 vCPUs (AMD EPYC, Intel Xeon).", "r²SCAN relaxation in VASP, 127 runs (165 atoms): 1,233 to 15,288 s each on 16 vCPUs (AMD EPYC, Intel Xeon).", "HSE06 single point in VASP, 4 runs (165 atoms): 1,239 to 1,842 s each on 16 vCPUs (AMD EPYC, Intel Xeon)."]}